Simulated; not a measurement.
{"formula": "La2MnIr4Ga3", "space_group": "P-4m2", "property": "magnetic ground state among collinear orders", "method": {"name": "r²SCAN", "program": "dft", "known_error": "On metals of V to Ni other than oxides and halides in our tests, it told rightly whether a magnet has a net moment or is an antiferromagnet in 82 of 96, made strong magnets' net moments 14% too large on average, and gave moments to 13 of 22 that have no magnetic order. Its competing phases and elements may have used any of our builds. Put on one zero, their energies agreed within 0.13 meV per atom in nine of ten, but about one magnetic run in fifty ended in another state."}, "notes": ["The moments are spins alone, and a site's is that within a sphere whose radius is about 0.4 of its atom's shortest bond.", "The values with spin–orbit coupling rest on a further run, with no atom moved and the spins started along c. All the others leave it out.", "Plain r²SCAN's moments in the antiferromagnetic metals that we tested were about right where the measured ones are large, but 1 to 2 μB too high where those are about 2 μB or less. Plain r²SCAN also gives moments, small or large, to many metals that have no magnetic order."], "caution": "Some of these results are doubtful; see the notes after them.", "values": {"magnetic_order": "antiferromagnetic", "kind_of_order_is_decided_in_this_method": true, "net_moment_μB_per_formula_unit": 0.0, "site_moments_μB": {"Mn": [3.76, -3.76]}, "with_spin_orbit": {"sizes_of_spin_moments_μB": {"Mn": 3.73}}, "without_it_on_the_same_k_points": {"sizes_of_spin_moments_μB": {"Mn": 3.75}}, "list_of_orders": [{"order": "the ground state's order (spins opposed in all of the Mn–Mn pairs at 4.24 Å and none at 10.53 Å)", "energy_meV_per_magnetic_atom": -159}, {"order": "spins opposed in all of the Mn–Mn pairs at 4.24 Å and half at 10.53 Å", "energy_meV_per_magnetic_atom": -150}, {"order": "spins opposed in all of the Mn–Mn pairs at 4.24 Å and all at 10.53 Å", "energy_meV_per_magnetic_atom": -138}, {"order": "spins opposed in half of the Mn–Mn pairs at 4.24 Å and none at 10.53 Å", "energy_meV_per_magnetic_atom": -90}, {"order": "parallel spins", "energy_meV_per_magnetic_atom": 0}]}, "structure": {"cell": {"a": 4.282, "c": 10.321}, "sites": [["La", "2g", 0, 0.5, 0.2611], ["Mn", "1a", 0, 0, 0], ["Ir", "1c", 0.5, 0.5, 0.5], ["Ir", "1d", 0, 0, 0.5], ["Ir", "2g", 0, 0.5, 0.8674], ["Ga", "1b", 0.5, 0.5, 0], ["Ga", "2g", 0, 0.5, 0.6231]], "relaxed_in": "r²SCAN", "starting_structure": "a calculated one from the Alexandria database"}, "ground_state": {"method": "r²SCAN", "program": "dft", "energy_above_hull_meV_per_atom": 0}, "notes_on_the_results": {"notes": ["By their coarse meshes of k-points, the list's energies can be several meV off.", "Spins are opposed in all of the Mn–Mn pairs at 4.28 Å and in none at 6.06 Å. The spins form alternating (110) layers, 3.0 Å apart.", "This is the lowest state found from seven collinear starts. The list's distances and energies, per Mn, are from rougher runs with fewer k-points, on the structure relaxed from parallel spins. With the two compared states relaxed and with the full k-points, this state lies 204 meV per Mn below parallel spins. The list leaves out further states, from −83 up."]}}